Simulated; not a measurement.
{"formula": "RbK2Tl3Cl6", "space_group": "C2/m", "property": "effective masses", "method": {"name": "r²SCAN+rVV10 without spin–orbit coupling or phonons, as the bare bands' conductivity masses, averaged over each edge's carriers at 300 K", "program": "The DFT code and BoltzTraP2 26.3.1"}, "notes": ["A carrier's mass is the harmonic mean over directions.", "The distance to the next band is the least at one k-point, among the states within 0.1 eV of the edge.", "Spin–orbit coupling on its heavy atoms can change the masses markedly.", "Coordinates of k are in the reciprocal axes of the conventional cell.", "The remaining notes are on the crystal's structure and ground state.", "Without spin–orbit coupling, the gap in r²SCAN+rVV10 of a halide of Tl or Pb is typically about 10% too narrow.", "With spin–orbit coupling a gap in r²SCAN+rVV10 is usually too narrow, so it needn't be nearer the real one than the gap without."], "caution": "Some of these results are doubtful; see the notes after them.", "values": {"electron_mass_mₑ": 0.5, "electron_masses_by_direction_mₑ": {"at 21° from [10−1]": 0.65, "across that direction": 0.45}, "electron_density_of_states_mass_mₑ": 0.5, "effective_density_of_conduction_states_at_300_K_per_cm3": 8.8e+18, "conduction_bottom_at": "zone-boundary point k = (1, 0, −0.5)", "distance_to_the_next_conduction_band_eV": 0.36, "hole_mass_mₑ": 4.9, "hole_masses_by_direction_mₑ": {"at 8° from c": 3.5, "along b": 3.9, "at 8° from the normal to the bc plane": 13}, "hole_density_of_states_mass_mₑ": 7.1, "effective_density_of_valence_states_at_300_K_per_cm3": 4.8e+20, "valence_top_at": "zone-boundary point k = (1, 0, −0.5)", "distance_to_the_next_valence_band_eV": 0.06}, "structure": {"cell": {"a": 19.613, "b": 4.476, "c": 9.025, "beta": 103.61}, "sites": [["Rb", "2a", 0, 0, 0], ["K", "4i", 0.3318, 0, 0.6632], ["Tl", "2c", 0, 0, 0.5], ["Tl", "4i", 0.3342, 0, 0.1681], ["Cl", "4i", 0.1692, 0, 0.58], ["Cl", "4i", 0.1704, 0, 0.0946], ["Cl", "4i", 0.4945, 0, 0.7443]], "relaxed_in": "r²SCAN+rVV10", "starting_structure": "a calculated one from the Alexandria database"}, "ground_state": {"method": "r²SCAN+rVV10", "program": "dft", "energy_above_hull_meV_per_atom": 23, "magnetic_order": "none"}, "notes_on_the_results": {"on_the_method": {"known_error": "We have no test on bands as narrow as its holes', whose masses depend strongly on the functional, and whose real carriers often hop as small polarons."}}, "run_times": {"this_property": ["r²SCAN+rVV10 single point with band energies, 5 runs (12 atoms, 24 k-points): from 7 s (bands at 168 k-points) to 19 s (bands at 320 k-points) on 16 vCPUs, summing to 53 s.", "BoltzTraP2, band interpolation and Boltzmann transport (12 atoms, 5 bands, 453 irreducible k-points): 4 s on 4 vCPUs (Intel Xeon).", "Together these used 14 vCPU-minutes."]}}